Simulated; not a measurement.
{"formula": "NaPt2Ga2", "space_group": "P4/mbm", "property": "relaxed structure and formation energy", "method": {"name": "r²SCAN", "program": "our DFT code", "known_error": "On alloys and other crystals with few anions or none in our tests, it missed measured formation enthalpies by 0.05 eV per atom and volumes by 1.5% on average. Its competing phases and elements may have used any of our builds. Put on one zero, their energies agreed within 0.13 meV per atom in nine of ten, but about one magnetic run in fifty ended in another state."}, "notes": ["A learned potential took the relaxation's first steps, and DFT finished it. No distortion of lower symmetry was looked for, except any that an order of spins or orbitals brings, so the crystal may be unstable against one.", "The values with spin–orbit coupling rest on a further run, with no atom moved. All the others leave it out. In our tests on six compounds, our DFT code and VASP differed by 0.01 eV per atom on average in the coupling's effect on the formation energy.", "The hull is built from a list of measured and predicted phases of these elements, in the same method. Most of those were relaxed by a learned potential and then loosely by DFT, which in a few left the potential's cell as it was.", "In our tests the cohesive energies of 22 transition metals missed by 0.4 eV per atom on average, and a compound carries its elements' errors in proportion.", "The states at the Fermi level are averaged over about 0.1 eV.", "The formation energy is relative to bcc Na, fcc Pt and α-Ga.", "Our list of phases has no other structure of this formula, so none was compared."], "values": {"formation_energy_eV_per_atom": -0.665, "energy_above_hull_meV_per_atom": 0, "cohesive_energy_eV_per_atom": 4.29, "band_gap_eV": 0.0, "states_at_fermi_level_per_eV_per_atom": 0.25, "unenhanced_sommerfeld_coefficient_mJ_per_K2_per_mol_of_atoms": 0.6, "density_g_per_cm3": 11.38, "volume_Å3_per_atom": 16.13, "magnetic_order": "none", "formation_energy_with_spin_orbit_eV_per_atom": -0.636, "band_gap_with_spin_orbit_eV": 0.0, "states_at_fermi_level_with_spin_orbit_per_eV_per_atom": 0.26, "dimensions_of_bonding": 3, "is_polar": false, "nearest_neighbours_Å": {"Pt–Ga": 2.59, "Na–Na": 2.77}, "neighbours": {"Na": "2 Na at 2.77 Å, 4 Ga at 2.99 Å and 8 Pt at 3.17 Å", "Pt": "6 Ga (2 at 2.59 and 4 at 2.67 Å), 2 Pt at 2.77 Å and 4 Na at 3.17 Å", "Ga": "6 Pt (2 at 2.59 and 4 at 2.67 Å), 3 Ga (2 at 2.77 and 1 at 2.84 Å) and 2 Na at 2.99 Å"}, "lowest_mixture_of_other_formulas": [{"formula": "NaPtGa", "space_group": "Pnma", "share_of_atoms": 0.6, "formation_energy_eV_per_atom": -0.571, "structure_is_from": "OQMD"}, {"formula": "PtGa", "space_group": "P6_3/mmc", "share_of_atoms": 0.4, "formation_energy_eV_per_atom": -0.708, "structure_is_from": "Alexandria"}], "energy_above_that_mixture_meV_per_atom": -40}, "structure": {"cell": {"a": 7.634, "c": 2.768}, "sites": [["Na", "2a", 0, 0, 0], ["Pt", "4h", 0.1658, 0.6658, 0.5], ["Ga", "4g", 0.3684, 0.8684, 0]], "relaxed_in": "r²SCAN", "before_relaxation": {"source": "a calculated one from the Alexandria database", "space_group": "P4/mbm", "cell": {"a": 7.714, "c": 2.796}, "sites": [["Na", "2a", 0, 0, 0], ["Pt", "4h", 0.1655, 0.6655, 0.5], ["Ga", "4g", 0.3678, 0.8678, 0]]}}, "notes_on_the_results": {"notes": ["The relaxed crystal is itself among the listed phases, one from Alexandria.", "No lower state came from starting with parallel spins."]}, "run_times": {"relaxation_and_ground_state": ["The learned potential PET-MAD, first guess at the structure, which DFT may not use (10 atoms): 15 s on 4 vCPUs (AMD EPYC).", "Our DFT code, r²SCAN single point, 5 runs (10 atoms): from 5 s (224 k-points, light settings) to 12 s (72 k-points, spin-polarised) on 4 vCPUs, summing to 38 s.", "Our DFT code, r²SCAN relaxation (10 atoms, 224 k-points, 5 steps): 8 s on 4 vCPUs (AMD EPYC).", "Our DFT code, r²SCAN relaxation (10 atoms, 550 k-points, 4 steps): 8 s on 16 vCPUs (AMD EPYC).", "Our DFT code, r²SCAN single point with band energies (10 atoms, 288 k-points, bands at 158 k-points): 5 s on 16 vCPUs (AMD EPYC).", "Our DFT code, r²SCAN single point with density of states (10 atoms, 108 k-points, 864-point k-mesh for the density of states): 9 s on 4 vCPUs (AMD EPYC).", "Our DFT code, r²SCAN+SOC single point with density of states (10 atoms, 108 k-points, 864-point k-mesh for the density of states): 18 s on 16 vCPUs (Intel Xeon).", "Together these used 13 vCPU-minutes."]}}